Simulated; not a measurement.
{"formula": "C20H14CuN10O14S4", "space_group": "P-1", "property": "band gap and magnetic moments under pressure", "method": {"name": "r²SCAN+rVV10, from cells of slightly less and more volume with the shape and atoms relaxed, at 0 K", "program": "dft", "known_error": "In our tests of r²SCAN on nine mostly stiff crystals without moments, the gap's dE/d ln V was on average 1.0 eV from the measured one and its dE/dP 7 meV per GPa, though a soft crystal's error per GPa can be many times that, and those tests say nothing of a magnet's slopes."}, "notes": ["Its molecules, chains or layers are only weakly bound to one another, so the modulus, and any slope per GPa, is rough.", "The remaining notes are on the crystal's structure and ground state.", "Without a U, the gap in r²SCAN+rVV10 of a compound with moments on an open d shell can be several times too narrow.", "r²SCAN+rVV10 can choose the wrong magnetic order, or give one to a crystal that really has none."], "caution": "Some of these results are doubtful; see the notes after them.", "values": {"gap_slope_with_pressure_meV_per_GPa": -73.8, "gap_slope_with_log_volume_eV": 1.0, "least_direct_gap_slope_with_log_volume_eV": 0.51, "log_moment_slope_with_log_volume": null, "hydrostatic_bulk_modulus_GPa": 13.5}, "structure": {"cell": {"a": 8.895, "b": 9.128, "c": 10.327, "alpha": 65.23, "beta": 86.98, "gamma": 69.23}, "sites": [["Cu", "1a", 0, 0, 0], ["C", "2i", 0.0784, 0.3475, 0.7252], ["C", "2i", 0.0987, 0.1851, 0.7211], ["C", "2i", 0.1449, 0.463, 0.6315], ["C", "2i", 0.2007, 0.071, 0.2329], ["C", "2i", 0.1969, 0.1555, 0.6121], ["C", "2i", 0.2336, 0.424, 0.5287], ["C", "2i", 0.2623, 0.2689, 0.5186], ["C", "2i", 0.2912, 0.9668, 0.1568], ["C", "2i", 0.4508, 0.4502, 0.0488], ["C", "2i", 0.4829, 0.7724, 0.0737], ["O", "2i", 0.0544, 0.7023, 0.0697], ["O", "2i", 0.0405, 0.0748, 0.8001], ["O", "2i", 0.0702, 0.4411, 0.2046], ["O", "2i", 0.1338, 0.9296, 0.6157], ["O", "2i", 0.3131, 0.6558, 0.4652], ["O", "2i", 0.3436, 0.5324, 0.3204], ["O", "2i", 0.3823, 0.9162, 0.5952], ["N", "2i", 0.0213, 0.5956, 0.1769], ["N", "2i", 0.2295, 0.9388, 0.0609], ["N", "2i", 0.2398, 0.9876, 0.6076], ["N", "2i", 0.302, 0.5457, 0.4317], ["N", "2i", 0.3365, 0.83, 0.0118], ["H", "2i", 0.0874, 0.1688, 0.1695], ["H", "2i", 0.127, 0.5828, 0.6388], ["H", "2i", 0.1727, -0.0143, 0.3345], ["H", "2i", 0.2728, 0.1347, 0.2544], ["H", "2i", 0.3399, 0.2364, 0.4426], ["H", "2i", 0.3507, 0.5333, 0.0813], ["H", "2i", 0.4749, 0.6607, 0.8561], ["S", "2i", 0.3497, 0.3764, 0.9541], ["S", "2i", 0.4966, 0.8555, 0.1935]], "relaxed_in": "r²SCAN+rVV10", "starting_structure": "a measured one from the Crystallography Open Database"}, "ground_state": {"method": "r²SCAN+rVV10", "program": "dft", "energy_above_hull_meV_per_atom": 548, "band_gap_eV": 1.66, "magnetic_order": "ferromagnetic", "kind_of_order_is_decided_in_this_method": false}, "notes_on_the_results": {"notes": ["With 2% less and more volume (steps of 0.02 in ln V), and the shape and atoms relaxed, in the same magnetic order, the pressure changes by +0.30 and −0.24 GPa, which is a bulk modulus of 13.5 GPa. Each 1% of volume changes a by 0.33%, b by 0.40% and c by 0.40%, and the angles too.", "The r²SCAN+rVV10 gap changes by −22 meV when squeezed and by +17 meV when stretched, so dE/d ln V is 1.00 eV and dE/dP is −73.8 meV per GPa.", "The least direct gap changes by −12 meV when squeezed and by +8 meV when stretched, so its dE/d ln V is 0.51 eV and its dE/dP is −37.7 meV per GPa.", "The moments are too weak for a slope, at 0.019 μB per atom. From the squeezed cell to the stretched one, the integral of the spin density's size is 0.019, 0.019 and 0.019 μB per atom.", "A slope of under 1 eV in the volume is within the method's error, so even its sign is unsure.", "The remaining notes are on the crystal's structure and ground state.", "The crystal's relaxation moved far from the starting structure.", "Its volume ends 8% smaller than in the measured structure from which it began. The calculation leaves out thermal and zero-point expansion.", "The magnetic order is undecided, since the lowest states are too close to rank with confidence. The spins lie 8.9 Å or more apart and hardly couple, so they would be paramagnetic at all but the lowest temperatures."]}, "run_times": {"this_property": ["r²SCAN+rVV10 relaxation in a fixed cell, 11 runs (63 atoms, 64 k-points, spin-polarised): from 91 s (1 step) to 6.7 min (9 steps) on 16 vCPUs (AMD EPYC), summing to 48 min.", "r²SCAN+rVV10 single point with band energies, 3 runs (63 atoms, 64 k-points, bands at 65 k-points, spin-polarised): 1.7 to 1.9 min each on 16 vCPUs (AMD EPYC), summing to 5.3 min.", "Together these used 14 vCPU-hours."]}}